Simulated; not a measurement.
{"formula": "GaAl3P4", "space_group": "P-43m", "property": "a dopant's or impurity's charge states, levels and formation energy", "of": {"defect": "Zn on Al's site"}, "series": ["Guests on Al's site in GaAl3P4 (P-43m)", "Zn on Al's site in different crystals"], "results": {"r²SCAN": {"method": {"name": "r²SCAN supercell at one k-point, searched from several starting structures in PBEsol, corrected for its size, and set against HSE06's band edges", "program": "VASP 6.6.1 for the supercells and the alignment of the band edges, and our DFT code for the host's permittivities, gap in HSE06 and competing phases, with our own scripts for the search, the relaxations and the size correction", "known_error": "As it's run here, 23 levels of single acceptors were 0.20 eV from measured ones on average, or 48% of their mean depth, and mostly too deep. It gave no value for 1 more, which may be the harder ones. The tests of the method as it's run here weren't blind: the calculation, and our rules for which values count, were refined after results on those cases had been seen, though nothing was fitted to them. With earlier builds and no larger supercell, a blind test missed our pass mark on 15 acceptors, whose depths were 0.20 eV from measured ones on average (75% of the mean depth), and mostly too large. Localised holes have come out as much as 0.8 eV too deep, which for Zn in Ga₂O₃ was 108% of the measured depth. Formation energies were checked only for 8 interstitial 3d metals in Si, and were 0.43 eV (16%) from measured ones on average, and mostly too low.", "formation_energies": "They are VASP's, all lowered by 0.02 eV, which is our DFT code's difference from it on single points at a charge of −1, each with its own elements. That is because VASP's PAW files here are lighter."}, "values": {"host_band_gap_in_HSE06_eV": 2.31, "stable_charges": [0, -1], "further_charges_may_be_stable": true, "transition_levels": [{"charges": "0/-1", "above_valence_band_eV": null, "below_conduction_band_eV": null}], "formation_energy_with_fermi_level_at_valence_band_top_eV": {"0": null, "-1": 1.39}, "formation_energy_with_fermi_level_in_mid_gap_eV": 0.23, "growth_for_these_energies": {"favours_the_defect": "most", "chemical_potentials_from_elements_at_0_K_eV": {"Zn": -0.2, "Al": -1.1}, "in_equilibrium_with": ["solid Zn₃P₂ from the Materials Project", "solid ZnP₂ from the Materials Project", "solid AlP from the Materials Project"]}, "unpaired_electrons": {"0": 1, "-1": 0}}, "bader_charges": {"method": "Bader's partition of r²SCAN's density in our DFT code, on VASP's structures and spins, in units of e. They are usually much smaller than formal charges.", "by_the_cell's_charge": {"−1": {"guest": 0.66, "atom_that_it_replaces": 2.21, "nearest_neighbours": [{"element": "P", "count": 4, "mean_charge": -1.62, "in_the_perfect_crystal": -1.89}]}}}, "second_code": {"method": "Our DFT code repeated the stable states in r²SCAN as single points on VASP's structures and spins, with its own PAW files and its own energies of the elements. It then searched each for a lower electronic state, with the spin free and the atoms held. The structures, the band edges, any change in a larger supercell and any hydrogen-like estimate are taken from the first calculation, so those aren't checked. For a localised carrier only the closed shell at its structure was repeated, since its energy is taken from that.", "formation_energy_from_the_elements_in_mid_gap": {"VASP_eV": 1.15, "dft_eV": 1.13, "difference_as_percent": -1.6}, "search_by_charge": {"−1": "It found no state more than 0.05 eV lower."}}}, "HSE06": {"method": {"name": "HSE06 supercell at one k-point, with the atoms relaxed from where r²SCAN left them after a search in PBEsol, and corrected for its size", "program": "Our DFT code, after the semilocal runs in VASP 6.6.1, with our own scripts for the search, the relaxations and the size correction", "known_error": "As it's run here, 22 levels of single acceptors were 0.12 eV from measured ones on average, or 29% of their mean depth. It gave no value for 2 more, which may be the harder ones. The tests of the method as it's run here weren't blind: the calculation, and our rules for which values count, were refined after results on those cases had been seen, though nothing was fitted to them. It usually binds a localised hole less deeply than the study in r²SCAN does."}, "values": {"host_band_gap_eV": 2.31, "stable_charges": [0, -1], "further_charges_may_be_stable": true, "transition_levels": [{"charges": "0/-1", "rests_on": "a hydrogen-like model with r²SCAN's band mass", "above_valence_band_eV": 0.12, "below_conduction_band_eV": 2.19, "kind": "shallow acceptor"}]}}, "DD-RSH-CAM": {"method": {"name": "DD-RSH-CAM supercell at one k-point, with the atoms relaxed from where r²SCAN left them after a search in PBEsol, and corrected for its size", "program": "Our DFT code, after the semilocal runs in VASP 6.6.1, with our own scripts for the search, the relaxations and the size correction", "known_error": "As it's run here, 20 levels of single acceptors were 0.53 eV from measured ones on average, or 122% of their mean depth, and mostly too deep. We count that as a miss. It gave no value for 4 more, which may be the harder ones. The tests of the method as it's run here weren't blind: the calculation, and our rules for which values count, were refined after results on those cases had been seen, though nothing was fitted to them. Localised holes have come out over 1 eV too deep, which for Li in MgO is over 150% of the measured depth."}, "values": {"host_band_gap_eV": 2.46, "stable_charges": [0, -1], "further_charges_may_be_stable": true, "transition_levels": [{"charges": "0/-1", "above_valence_band_eV": 0.15, "below_conduction_band_eV": 2.31}], "capture_of_a_carrier": {"charge_before": 0, "captures": "electron", "zero_phonon_line_eV": 2.31, "relaxation_energy_eV": 0.28, "mean_phonon_energy_meV": 35, "huang_rhys_factor": 8.1, "classical_barrier_to_nonradiative_capture_eV": 3.69, "emission_peak_if_radiative_eV": 2.03, "emission_width_at_300_K_eV": 0.3}}}}, "agreement": "The functionals r²SCAN, HSE06 and DD-RSH-CAM agree that this defect can turn negative (an acceptor level), and that it is stable at a charge of 0 and −1. A level counts here however deep it is, and needn't dope the crystal. Further charges may be stable in each. The one level that can be compared is (0/−1): HSE06 and DD-RSH-CAM put it 5% and 6% of the way up their gaps, and differ by 1% of the gap. In HSE06 it is taken as shallow, with a hydrogen-like model's depth. Levels that aren't settled in r²SCAN are left out of this comparison, and may differ more. These results aren't independent: the hybrids start from r²SCAN's structures and spins, or from each other's, and try no other charge, and r²SCAN takes HSE06's band edges.", "formation_energy_from_the_elements_in_mid_gap": {"about": "The guest comes from its element at 0 K, and any atom that it replaces returns to its own, so no compound limits their chemical potentials. The Fermi level is in the middle of HSE06's gap, and each method has its own lowest charge there. The elements have r²SCAN's structures and magnetic orders in each method, but for weak moments and moves worth under 0.05 eV, and any change that r²SCAN found in a larger supercell is added in each. Unless it's noted otherwise, the r²SCAN and rev-vdW-DF2 values are VASP's, shifted by our DFT code's difference from it on single points in r²SCAN. The HSE06 value comes from the same code and supercells as its levels, with no dispersion forces. The rev-vdW-DF2 value comes from single points in VASP on r²SCAN's structures and spins, at each charge within 0.5 eV of the lowest in r²SCAN. HSE06's and rev-vdW-DF2's formation energies haven't been checked against measurements.", "r²SCAN": {"program": "VASP, shifted towards our DFT code", "charge": -1, "energy_eV": 1.13}, "HSE06": {"program": "our DFT code", "charge": -1, "energy_eV": 1.14, "by_charge_with_fermi_level_at_valence_band_top_eV": {"−1": 2.3}}, "rev-vdW-DF2": {"program": "VASP, shifted towards our DFT code", "charge": -1, "energy_eV": 1.1}, "agreement": {"on_the_sign": "they agree", "spread_eV": 0.04, "spread_as_percent_of_the_mean_size": 4}}, "explaining_quantities": {"about": "These are for the first supercell, and the charges that came out stable, except those whose energy is only an estimate. Each functional relaxes from the last one's structure, and stops once it's predicted to gain under 8 meV more (16 in r²SCAN, after its first step), so distances may be a few hundredths of an Å off its own minimum, or still the last one's. One k-point can split bonds that should be equal, by as much as 6% for a soft centre in a narrow gap, and so a splitting of that size doesn't show a real distortion. A guest's move off its site may be false too. Orbitals are Kohn–Sham ones at the supercell's one k-point, which misses the band edges, and count from that functional's own valence-band top with no correction for the cell's charge, so they aren't transition levels. The nearest atoms needn't all be bonded.", "host_band_edges_on_r²SCAN's_structure_with_the_mean_potentials_aligned": {"r²SCAN": {"valence_band_top_eV": 0.0, "conduction_band_bottom_eV": 1.94}, "HSE06": {"valence_band_top_eV": -0.29, "conduction_band_bottom_eV": 2.02}}, "host_static_permittivity_in_r²SCAN_principal_values": [10.0, 10.0, 10.0], "r²SCAN": {"moments_and_shares": "within VASP's atomic spheres", "nearest_atoms_of_the_replaced_atom_Å": {"P": [2.37, 2.37, 2.37, 2.37]}, "by_charge": {"0": {"is_settled": false, "nearest_atoms_Å": {"P": [2.33, 2.33, 2.36, 2.56]}, "guest_off_its_site_Å": 0.14, "largest_move_of_a_host_atom_Å": 0.06, "percent_of_the_trapped_carrier_on_the_guest": 12}, "-1": {"no_atom_moved_in_this_functional": true, "nearest_atoms_Å": {"P": [2.35, 2.35, 2.35, 2.36]}, "guest_off_its_site_Å": 0.01, "largest_move_of_a_host_atom_Å": 0.04, "the_cell's_moment_μB": 0, "highest_filled_orbital": {"eV": -0.22, "percent_on_the_guest": 10}, "lowest_empty_orbital": {"eV": 2.44, "percent_on_the_guest": 3}}}}, "HSE06": {"moments_and_shares": "Hirshfeld's and Voronoi's, in our DFT code", "nearest_atoms_of_the_replaced_atom_Å": {"P": [2.37, 2.37, 2.37, 2.37]}, "by_charge": {"-1": {"nearest_atoms_Å": {"P": [2.37, 2.38, 2.38, 2.38]}, "guest_off_its_site_Å": 0.0, "largest_move_of_a_host_atom_Å": 0.03, "the_cell's_moment_μB": 0, "highest_filled_orbital": {"eV": -0.27, "percent_on_the_guest": 6}, "lowest_empty_orbital": {"eV": 2.84, "percent_on_the_guest": 1}}}}, "DD-RSH-CAM": {"moments_and_shares": "Hirshfeld's and Voronoi's, in our DFT code", "nearest_atoms_of_the_replaced_atom_Å": {"P": [2.37, 2.37, 2.37, 2.37]}, "by_charge": {"0": {"nearest_atoms_Å": {"P": [2.36, 2.36, 2.39, 2.59]}, "guest_off_its_site_Å": 0.12, "largest_move_of_a_host_atom_Å": 0.11, "the_cell's_moment_μB": 1, "moment_on_the_guest_μB": 0.08, "highest_filled_orbital": {"eV": -0.37, "percent_on_the_guest": 5}, "lowest_empty_orbital": {"eV": 0.44, "percent_on_the_guest": 8}}, "-1": {"nearest_atoms_Å": {"P": [2.39, 2.39, 2.39, 2.4]}, "guest_off_its_site_Å": 0.0, "largest_move_of_a_host_atom_Å": 0.03, "the_cell's_moment_μB": 0, "highest_filled_orbital": {"eV": -0.27, "percent_on_the_guest": 6}, "lowest_empty_orbital": {"eV": 3.01, "percent_on_the_guest": 1}}}}}, "structure": {"host": {"relaxed_in": "r²SCAN", "relaxed_by": "our DFT code", "cell": {"a": 5.473}, "sites": [["Ga", "1a", 0, 0, 0], ["Al", "3c", 0, 0.5, 0.5], ["P", "4e", 0.2502, 0.2502, 0.2502]], "starting_structure": "an ordered model of a disordered alloy, made by putting other elements into a structure from the Materials Project or the Crystallography Open Database and relaxing it with the learned potential PET-OMat"}, "defect_in_r²SCAN": {"supercell_vectors_Å": [[-5.473, -5.473, 5.473], [-5.473, 5.473, 5.473], [-5.473, 0.0, -10.945]], "the_16_nearest_atoms_from_the_guest_by_charge_Å": {"0, not settled": [["P", -1.28, 1.29, -1.46], ["P", -1.28, -1.45, 1.3], ["P", 1.5, 1.29, 1.28], ["P", 1.5, -1.46, -1.47], ["Ga", 0.09, 2.64, 2.64], ["Al", -2.64, 2.66, -0.09], ["Al", -2.65, -0.09, 2.66], ["Al", -2.66, -2.79, -0.06], ["Ga", 0.08, -2.8, 2.66], ["Al", -2.66, -0.05, -2.81], ["Ga", 0.08, 2.66, -2.81], ["Al", 2.83, -0.07, 2.66], ["Al", 2.83, 2.67, -0.07], ["Ga", 0.05, -2.8, -2.8], ["Al", 2.83, -2.81, -0.05], ["Al", 2.84, -0.05, -2.81]], "-1": [["P", 1.36, -1.36, -1.35], ["P", -1.36, 1.36, -1.35], ["P", -1.36, -1.36, 1.36], ["P", 1.36, 1.36, 1.36], ["Al", -2.72, 0.03, -2.72], ["Ga", -0.02, 2.73, -2.72], ["Al", 2.73, -0.02, -2.72], ["Ga", 0.03, -2.73, -2.72], ["Al", -2.72, -2.73, 0.03], ["Al", -2.72, 2.73, -0.02], ["Ga", 0.02, 2.73, 2.73], ["Al", 2.72, 2.73, 0.03], ["Al", 2.72, 0.03, 2.73], ["Al", 2.73, -2.73, -0.02], ["Al", -2.72, -0.02, 2.73], ["Ga", -0.03, -2.73, 2.73]]}}}, "notes": {"on all the methods": ["Charges from +3 to −1 were calculated, in a supercell of 48 atoms whose images lie 9.5 Å apart. There, at one mean-value k-point, away from Γ, VASP relaxed 29 defect structures with PBEsol, and then, with r²SCAN, the best at each charge that the defect held. A relaxation stops, often at its first step in the second functional, once it is predicted to gain under 4 meV more in the first or 8 meV in the second (16 after its first step), and that gain is counted. One that runs out of steps may have up to 50 meV left. The size correction (after Kumagai and Oba) uses a static permittivity of 10.0. Of the structures in PBEsol, 8 began from random distortions, at charges of 0 and −1. Where PBEsol left other forms near the best there, the lowest few were relaxed in r²SCAN too. Last, three in PBEsol began from the best structure of a nearby charge. That stage found no clearly lower state that is counted.", "Only the nearest neighbours are listed, so longer bonds may be left out.", "Every value leaves out spin–orbit coupling, which in r²SCAN narrows the host's gap by 0.02 eV (1%).", "The host was relaxed with its symmetry kept. On a coarser k-mesh that both codes took, VASP's gap with the supercell's PAW files differs from our DFT code's in HSE06 by +0.003 eV (+0.1%), and in DD-RSH-CAM by +0.009 eV (+0.4%).", "DD-RSH-CAM's share of exact exchange comes from the electronic permittivity in r²SCAN, and wasn't made self-consistent. Fitted to the screening in the random-phase approximation on r²SCAN's bands, its inverse range is 1.24 Å⁻¹.", "The search can still miss a lower structure. In 91 settled defects of a random sample, twelve further random starting structures at each charge that they held lowered the least energy at some Fermi level by over 0.1 eV in 11, in r²SCAN's first supercell. The median of those falls was 0.4 eV (17% of the gap), and the largest 1.9 eV. Counting unstable charges too, 27 of 424 states fell by over 0.1 eV. This record's values include no such further random structures.", "To scale any error here, 0.1 eV is 4.3% of this crystal's gap in HSE06. The tests and other runs of ours that the methods' notes cite mostly used earlier builds of the programs."], "on r²SCAN": ["Aligned by the mean electrostatic potential, HSE06's valence-band top lies 0.29 eV below r²SCAN's, and its conduction-band bottom 0.08 eV above r²SCAN's, whose gap is 1.94 eV with the supercell's settings. Unless it is said below, a deep level stays put while those edges move, so its depth changes by that edge's shift.", "With r²SCAN, VASP also ran the states that are stable or nearly so in a larger supercell, of 96 atoms whose images lie 13.4 Å apart, but at a charge of 0, a carrier that was held in the first cell didn't stay localised there by our test, which can be too strict. So they all keep the first cell's energies, of which that state's is less sure than usual. In the larger cell the trapped hole spread out. So it isn't settled that the hole traps itself, and its trapped structure may come from the first cell's small size.", "It isn't known whether the defect can turn positive.", "At a charge of −1, it has 4 P at 2.35 Å, where Al had 4 P at 2.37 Å. At a charge of 0 the defect has the localised hole. 33% of its orbital is on one P, with 12% on one Zn and 10% on another P nearby. The first P's bond to Ga, of 2.35 Å, lengthens by 0.03 Å, its bond to Zn, of 2.35 Å, lengthens by 0.21 Å, and its 2 bonds to Al, of 2.35 Å, lengthen by 0.02 Å.", "These energies put the crystal 3 meV per atom above its competing phases of other formulas, which is within the functional's error, so it is taken as level with them, which narrows the chemical potentials' range or fixes them.", "The following capture's numbers are only for information, and aren't settled, since the energy of one of its two charges isn't. At a charge of 0 the defect can capture an electron from the conduction-band bottom, which frees 2.12 eV. The atoms then move, by 1.6 amu^½ Å in mass-weighted distance, and give 0.24 eV to phonons, so the emission peaks at 1.88 eV. Of that relaxation, 0.06 eV is the correction for the cell's size, mostly for the ions' polarisation beyond it. The motion and its forces are only those within the cell. By the forces that set off that motion, the phonons' mean energy is 33 meV, and so the Huang–Rhys factor is 7.3. That makes the band 0.21 eV wide at half its height in the cold, and 0.28 eV at 300 K. The two states' parabolas cross 3.6 eV up, which is the classical barrier to capture without light. Any error in HSE06's gap passes into these energies.", "At a charge of 0 the hole was trapped only in the first supercell, so it may be shallow, and that charge's energy and levels aren't settled.", "These numbers aren't settled, and are only for information. With the Fermi level at the valence-band top, the formation energy came out at 1.21 eV at a charge of 0. A localised carrier's energy is from an orbital of the distorted cell without it, and moves with its band edge from r²SCAN to HSE06. Counted from the valence-band top, the runs put the level (0/−1) at 0.18 eV.", "With the Fermi level less than 0.92 eV below the conduction-band bottom its energy is below zero, so it would form until it had pushed the Fermi level back.", "The chemical potentials rest on energies at 0 K in r²SCAN, by our DFT code, of the elements, the host and any competing phases, each relaxed within its symmetry and searched for lower magnetic states in small cells. Those phases were picked from lists of known and predicted crystals by earlier calculations and learned potentials' estimates, so one may have been missed. Unmeasured cells that seem to be only the host with a little of the guest weren't counted."], "on HSE06": ["Our DFT code then relaxed the perfect cell and six of the defect's structures in HSE06, on the same lattice. The perfect cell's atoms hardly moved. The valence-band top and the gap of 2.31 eV are HSE06's by our DFT code for the crystal's own cell, whose atoms were relaxed likewise, but on a k-mesh and with its symmetry kept. That hardly changed the gap.", "At each structure's end our DFT code searched for a lower electronic state, with the net spin free. The atoms were held in that search, so it can miss a state that is lower only once they have moved. For the states that count it found none more than 0.03 eV lower.", "With r²SCAN, VASP also ran the states that are stable or nearly so in a larger supercell, of 96 atoms whose images lie 13.4 Å apart, but at a charge of 0, a carrier that was held in the first cell didn't stay localised there by our test, which can be too strict. So they all keep the first cell's energies, of which that state's is less sure than usual.", "As the Fermi level rises through the gap, the defect's charge goes from 0 to −1. (0/−1) is shallow: no deeper state of its hole was found, and a hydrogen-like model with a calculated band mass of 0.87 free-electron masses binds it by roughly 0.12 eV. No positive state was found to be stable in the gap (but no starting structure put a second hole into the first one's distortion).", "Counting from the valence-band top, the study from r²SCAN's energies, in the same gap, has (0/−1) at 0.18 eV. That study's energy at a charge of 0 isn't plain r²SCAN's, whose self-interaction tends to spread a carrier. The trapped hole's energy is taken from its orbital, as calculated in the same structure without that carrier. Not all of that study's levels are settled.", "At a charge of −1, it has 4 P at 2.38 Å, where Al had 4 P at 2.37 Å.", "The defect's own relaxation in HSE06 gained 0.02 eV at +2, 0.01 eV at 0 and 0.01 eV at −1.", "These further numbers aren't settled. Another state at a charge of 0 isn't counted, since a carrier has a wide orbital, which in so small a cell gains too much by exchange with itself. States at a charge of +3 and +1 aren't counted, since a carrier is held only weakly or loosely, and a distortion that wasn't calculated might trap it. If they are counted, then by HSE06's own states, at +3, +2, +1, 0 and −1, (0/−1) lies 0.04 eV above the valence-band top, the uncounted state at a charge of +1 misses being stable by 0.31 eV and the uncounted state at a charge of +3 misses being stable by 1.77 eV. The energy of so spread a hole depends on the cell. At its one k-point, the perfect crystal's highest filled level lies 0.52 eV below the valence-band top, and the hole gains up to 0.13 eV by exchange with itself.", "A shallow level's depth isn't the hybrid's own, since the model takes the mass and permittivity that the study in r²SCAN used."], "on DD-RSH-CAM": ["Our DFT code then relaxed the perfect cell and six of the defect's structures in DD-RSH-CAM, on the same lattice. The perfect cell's atoms moved by up to 0.01 Å, which gained 0.01 eV, and the defect's structures were given the same moves beforehand. The valence-band top and the gap of 2.46 eV are DD-RSH-CAM's by our DFT code for the crystal's own cell, whose atoms were relaxed likewise, but on a k-mesh and with its symmetry kept. That widened the gap by 0.01 eV. DD-RSH-CAM's share of exact exchange falls from 100% at short range to 13% at long range, which is the inverse of the crystal's electronic permittivity, and is half way between at 0.4 Å.", "At each structure's end our DFT code searched for a lower electronic state, with the net spin free. The atoms were held in that search, so it can miss a state that is lower only once they have moved. For the states that count it found none more than 0.03 eV lower.", "With r²SCAN, VASP also ran the states that are stable or nearly so in a larger supercell, of 96 atoms whose images lie 13.4 Å apart, but at a charge of 0, a carrier that was held in the first cell didn't stay localised there by our test, which can be too strict. So they all keep the first cell's energies, of which that state's is less sure than usual.", "As the Fermi level rises through the gap, the defect's charge goes from 0 to −1. (0/−1) lies 0.15 eV above the valence-band top and 2.31 eV below the conduction-band bottom. No positive state was found to be stable in the gap (but no starting structure put a second hole into the first one's distortion).", "Counting from the valence-band top, the study from r²SCAN's energies, in HSE06's gap of 2.3 eV, has (0/−1) at 0.18 eV. That puts (0/−1) 2.12 eV below HSE06's conduction-band bottom. That study's energy at a charge of 0 isn't plain r²SCAN's, whose self-interaction tends to spread a carrier. The trapped hole's energy is taken from its orbital, as calculated in the same structure without that carrier. Not all of that study's levels are settled.", "At a charge of −1, it has 4 P at 2.39 Å, where Al had 4 P at 2.37 Å. At a charge of 0, with one unpaired electron and 37% of the atoms' spin on one P, it has 4 P at 2.36 to 2.59 Å, where Al had 4 P at 2.37 Å.", "The defect's own relaxation in DD-RSH-CAM gained 0.04 eV at +2, 0.03 eV at 0 and 0.04 eV at −1.", "At a charge of 0 the defect can capture an electron from the conduction-band bottom, which frees 2.31 eV. The atoms then move, by 1.5 amu^½ Å in mass-weighted distance, and give 0.28 eV to phonons, so the emission peaks at 2.03 eV. Of that relaxation, 0.06 eV is the correction for the cell's size, mostly for the ions' polarisation beyond it. The motion and its forces are only those within the cell. By the forces that set off that motion, the phonons' mean energy is 35 meV, and so the Huang–Rhys factor is 8.1. That makes the band 0.23 eV wide at half its height in the cold, and 0.30 eV at 300 K. The two states' parabolas cross 3.7 eV up, which is the classical barrier to capture without light. Any error in DD-RSH-CAM's gap passes into these energies. Stiff modes rule the phonons' mean energy, so the Huang–Rhys factor is a lower bound. This hybrid's light, as it's calculated here, wasn't checked against measurement. In r²SCAN a carrier at a charge of 0 didn't stay localised in the larger supercell. The hybrid wasn't run there, so the first cell's small size may be what holds its own, and this capture's numbers are less sure.", "These further numbers aren't settled. Another state at a charge of 0 isn't counted, since a carrier has a wide orbital, which in so small a cell gains too much by exchange with itself. States at a charge of +3 and +1 aren't counted, since a carrier is held only weakly or loosely, and a distortion that wasn't calculated might trap it. If they are counted, then by DD-RSH-CAM's own states, at +3, +2, +1, 0 and −1, (0/−1) lies 0.16 eV above the valence-band top, the uncounted state at a charge of +1 misses being stable by 0.18 eV and the uncounted state at a charge of +3 misses being stable by 1.53 eV. The energy of so spread a hole depends on the cell. At its one k-point, the perfect crystal's highest filled level lies 0.52 eV below the valence-band top, and the hole gains up to 0.24 eV by exchange with itself.", "The search can miss holes that are trapped on separate anions, and the hybrid was given a further start for them only where its notes say so, on one choice of atoms. So a state with several holes may lie lower than any here, by some tenths of an eV or more, which would move or add levels on the valence band's side."]}, "run_times": ["HSE06 single point, with a search for lower states, in our DFT code (48 atoms): 61 s on 8 vCPUs (AMD EPYC).", "HSE06 relaxation, with a search for lower states, in our DFT code, 7 runs (48 atoms): 26 to 209 s each on 8 vCPUs (AMD EPYC, Intel Xeon).", "HSE06 band edges of the host in our DFT code (8 atoms): 6 s on 16 vCPUs (AMD EPYC).", "HSE06 relaxation of the host's own cell in our DFT code (8 atoms): 13 s on 8 vCPUs (AMD EPYC).", "HSE06 band edges of the host in our DFT code (8 atoms): 11 s on 8 vCPUs (AMD EPYC).", "DD-RSH-CAM single point, with a search for lower states, in our DFT code, 2 runs (48 atoms): 36 to 70 s each on 8 vCPUs (AMD EPYC).", "DD-RSH-CAM relaxation, with a search for lower states, in our DFT code, 7 runs (48 atoms): 40 to 784 s each on 8 vCPUs (AMD EPYC, Intel Xeon).", "DD-RSH-CAM band edges of the host in our DFT code (8 atoms): 5 s on 16 vCPUs (AMD EPYC).", "DD-RSH-CAM relaxation of the host's own cell in our DFT code (8 atoms): 17 s on 8 vCPUs (AMD EPYC).", "DD-RSH-CAM band edges of the host in our DFT code (8 atoms): 25 s on 8 vCPUs (Intel Xeon).", "HSE06 single point of a reference in our DFT code, 2 runs (1 to 2 atoms): 11 to 15 s each on 8 vCPUs (AMD EPYC).", "r²SCAN single point, with a search for lower states, in our DFT code, 3 runs (48 atoms): 26 to 33 s each on 8 vCPUs (AMD EPYC, Intel Xeon).", "r²SCAN single point of a reference in our DFT code, 2 runs (1 to 2 atoms): 3 to 7 s each on 8 vCPUs (AMD EPYC, Intel Xeon)."]}